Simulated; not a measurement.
{"formula": "ScRhGe", "space_group": "Pnma", "property": "Bader charges", "method": {"name": "r²SCAN, with Bader's analysis of the density", "program": "our DFT code", "known_error": "In our tests on over 100 crystals, our DFT code's and VASP's mean charges of an element differed by 0.01 e in the median, and by about 0.3 e at most, in perchlorates, where our DFT code's match a calculation with all the electrons."}, "notes": ["A Bader charge is not an oxidation state: in a salt it's usually smaller, and in an alloy it also counts how the atoms share the space.", "Our own script averages the atoms' charges, and gives any maximum of the density on a bond between two like atoms of a non-metal or metalloid to those atoms.", "Electrons between the atoms, as in an electride, count as an atom's unless the density has a maximum there."], "structure": {"cell": {"a": 6.548, "b": 4.128, "c": 7.387}, "sites": [["Sc", "4c", 0.0113, 0.25, 0.1956], ["Rh", "4c", 0.1557, 0.25, 0.5625], ["Ge", "4c", 0.2783, 0.25, 0.8867]], "relaxed_in": "r²SCAN", "starting_structure": "a calculated one from the Materials Project"}, "values": {"mean_charges_e": {"Sc": 1.6, "Rh": -1.11, "Ge": -0.49}, "mean_basin_volumes_Å3": {"Sc": 11.0, "Rh": 20.8, "Ge": 18.2}}, "ground_state": {"method": "r²SCAN", "program": "our DFT code", "energy_above_hull_meV_per_atom": 0, "magnetic_order": "none"}, "run_times": {"this_property": ["Our DFT code, r²SCAN single point with Bader charges (12 atoms, 450 k-points): 10 s on 16 vCPUs (AMD EPYC)."]}}